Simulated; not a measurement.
{"material": "amorphous Sb₂₄S₇₆", "nominal_atomic_percent": {"S": 76.0, "Sb": 24.0}, "how_its_cells_were_made": "A learned potential (a NEP) cooled 6 melts of about 100 atoms (starting temperature 1200 K) at 0.7 K/ps, under 0.3 GPa, and another, PET-MAD, annealed them. VASP, in r²SCAN+rVV10 without spin, then relaxed each glass's atoms and volume at 0 K. The melts were cooled under a load, which was chosen to bring six trial glasses near their measured densities. So fast a quench leaves more disorder than a real glass has, and the composition may really crystallise or unmix.", "cells": 6, "density": {"method": "The volume that VASP's r²SCAN+rVV10 gave after the learned potential's quench.", "known_error": "It was about 4% under the measured density in 32 chalcogenide glasses and films.", "g_per_cm3": 3.31}, "thermal_conductivity": {"method": "Calculated by the harmonic theory of Allen and Feldman, in r²SCAN+rVV10 without spin, by our plane-wave PAW DFT code. That relaxed each cell's atoms again at its volume, to 0.003 eV/Å, and found its force constants by perturbation theory, at 300 eV and Γ. They were interpolated to 4×4×4 wavevectors, with the long-ranged forces of the Born charges. Those forces are left out in cells 2, 4 and 6, where the filled and empty levels at that k-point, which may be a defect's, lie within 0.5 eV, and the levels there are smeared by 0.05 eV. A mode's diffusivity sums its couplings to the others by the heat flux, and we gave that sum's delta function a Gaussian's standard deviation of 0.51 to 0.53 meV, which is four spacings of the lower half of the modes. The modes have Bose–Einstein statistics, and the structure is frozen at every temperature. Anharmonicity, the long free paths of sound waves, any electrons' heat and a film's interfaces are left out.", "known_error": "It usually reads low, and it failed its check on changes. For about 35 chalcogenide glasses and films at room temperature, it gave a median of about 0.75 of the measured value, and 0.6 to 1.15 for eight in ten. Most bulk selenides read about 0.7, as did Ge₂Sb₂Te₅, the best-measured film, while one laboratory's films and two Te-rich glasses mostly read high. It followed the changes among bulk Ge–Ga–Se glasses, but among like tellurides it did worse than assuming none. Other temperatures are unchecked, and many such glasses soften or crystallise below 600 K.", "numerical_tests": "In tests on about ten chalcogenide cells, another k-point moved the value at 300 K by up to 4%, and the recommended 500 eV by about 1% at most. Leaving out the Born charges' forces lowered it by 2 to 6%. VASP's force constants, with our own sum, gave 7% more in one cell. Twice the atoms moved GeSe₂'s by −1 ± 3%.", "cautions": ["Some of these results are doubtful; see the notes after them."], "at_300_k_w_per_m_k": 0.175, "its_standard_error_over_the_cells": 0.005, "by_cell_at_300_k_w_per_m_k": {"1": 0.165, "2": 0.191, "3": 0.162, "4": 0.181, "5": 0.182, "6": 0.17}, "thermal_diffusivity_at_300_k_mm2_per_s": 0.126, "by_temperature_w_per_m_k": {"100 K": 0.15, "150 K": 0.163, "200 K": 0.17, "250 K": 0.173, "300 K": 0.175, "400 K": 0.177, "500 K": 0.178, "600 K": 0.179}, "notes_on_the_results": {"cautions": ["In cell 5, some interpolated modes away from Γ are imaginary, and are left out."]}}, "minimum_thermal_conductivity": {"method": "Cahill and Pohl's formula, for comparison, with the speeds of sound from Voigt's averages of VASP's r²SCAN+rVV10 elastic constants. For those a learned potential proposed how the ions follow a strain.", "known_error": "It reads high. For about 35 chalcogenides, the value at 300 K was a median 1.3 times the measured one, and 1.1 to 2.1 for eight in ten. Such cells' Young's moduli average about 14% under the measured ones, so the speeds are probably a little low.", "longitudinal_and_transverse_speeds_km_per_s": [2.5, 1.34], "at_300_k_w_per_m_k": 0.31, "at_high_temperature_w_per_m_k": 0.32}, "thermodynamics": {"method": "Our harmonic sums over the same r²SCAN+rVV10 modes of our DFT code, at constant volume.", "known_error": "They weren't checked against measurements. They leave out anharmonicity, expansion, the glass transition and the configurational entropy.", "heat_capacity_j_per_g_k": {"100 K": 0.27, "150 K": 0.339, "200 K": 0.381, "250 K": 0.406, "300 K": 0.421, "400 K": 0.439, "500 K": 0.448, "600 K": 0.453}, "vibrational_entropy_at_300_k_j_per_k_and_mole_of_atoms": 35.1, "zero_point_energy_mev_per_atom": 36.5}, "vibrations": {"method": "Our sums over the same harmonic r²SCAN+rVV10 modes and Allen–Feldman diffusivities of our DFT code, with the cells pooled. A participation ratio is 1 where all atoms share a mode's energy equally.", "known_error": "They weren't checked against measurements. In four cells of various glasses, VASP's wavenumbers agreed within about 5 cm⁻¹ (root mean square). So small a cell describes the lowest band poorly, and overstates a localised mode's participation ratio.", "columns": ["per cent of the modes", "their mean diffusivity in mm²/s", "per cent of the conductivity at 300 K", "their mean participation ratio at Γ", "per cent of the infrared intensity at Γ, by the Born charges of cells 1, 3 and 5"], "by_wavenumber_per_cm": {"0 to 50": [11.8, 0.37, 38.4, 0.37, 2.3], "50 to 100": [20.0, 0.186, 32.5, 0.39, 6.0], "100 to 150": [16.4, 0.106, 14.8, 0.33, 11.3], "150 to 200": [9.1, 0.051, 3.9, 0.16, 10.5], "200 to 250": [7.7, 0.027, 1.6, 0.1, 9.8], "250 to 300": [11.4, 0.058, 5.0, 0.15, 31.7], "300 to 350": [10.5, 0.047, 3.6, 0.12, 19.8], "350 to 400": [2.4, 0.006, 0.1, 0.04, 2.4], "400 to 450": [3.3, 0.001, 0.0, 0.04, 1.9], "450 to 500": [5.9, 0.003, 0.1, 0.04, 2.6], "500 to 550": [1.4, 0.003, 0.0, 0.03, 0.8], "550 to 600": [0.1, 0.002, 0.0, 0.02, 1.0]}}, "run_times": ["r²SCAN+rVV10 relaxation, perturbation theory with a field and Allen–Feldman sums in our DFT code, 3 runs (100 atoms): 562 to 673 s each on 16 vCPUs (AMD EPYC).", "r²SCAN+rVV10 relaxation, perturbation theory and Allen–Feldman sums in our DFT code, 3 runs (100 atoms): 520 to 599 s each on 16 vCPUs (AMD EPYC)."]}